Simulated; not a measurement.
{"formula": "NaCdZr2F11", "space_group": "C2/m", "property": "orbital make-up of the electronic states", "method": {"name": "r²SCAN, with Löwdin's projections of the states", "program": "our DFT code", "known_error": "In our tests on 61 crystals, our DFT code and VASP agreed within 0.05 eV on a centre and 1 point on a share nine times in ten, but another choice of orbitals often changes a share by 10 to 60% of itself, and typically moves a centre by 0.1 eV, or by 0.3 for an early metal's d and 0.7 for a metal's p."}, "notes": ["Our DFT code projects the states on free atoms' orbitals, made orthogonal by Löwdin's method, and our own script averages over energy, so counts and shares are approximate.", "A shell's centre is the mean energy of the middle 80% of its filled states, over all its element's atoms, and its marks are the means around their 10% and 90% points. Its count includes its share of the bonds, so a formally empty shell has one too.", "What a shell has below the lowest energy that is counted, as in the 2s bands of N, O and F, is left out, so its count can be short.", "In our tests against measurement (in arXiv:1505.05245 and arXiv:2007.11150), r²SCAN put the d states of Zn and Cd 1.6 to 3.2 eV too high.", "Energies are from the valence-band top, and states are counted down to −12 eV, or −17 for Cd 4d. A shell may have gaps between its marks, so its centre is a mean and needn't be a level. Weight in a distant band can pull a mark far out, and the centre too.", "The shares of the highest filled and the lowest empty state are means over any states that are degenerate with them. Those within 0.3 eV can differ, since a flatter band nearby can outweigh that state.", "The rest of the states lies in shells that aren't named, such as most elements' outer s, or in no orbital, as between the atoms. Most metals' empty p shells aren't projected on, so their neighbours' counts and shares take in part of that weight.", "The remaining notes are on the crystal's structure and ground state.", "The gap of a halide in r²SCAN is typically 25 to 35% too narrow, by our tests."], "caution": "The crystal's structure or ground state is in some doubt; see the notes after the results.", "structure": {"cell": {"a": 9.37, "b": 6.94, "c": 7.893, "beta": 116.1}, "sites": [["Na", "2a", 0, 0, 0], ["Cd", "2c", 0, 0, 0.5], ["Zr", "4i", 0.5035, 0, 0.7715], ["F", "2d", 0, 0.5, 0.5], ["F", "4g", 0, 0.3335, 0], ["F", "4i", 0.264, 0, 0.6506], ["F", "4i", 0.2634, 0, 0.1062], ["F", "8j", 0.0051, 0.2137, 0.2957]], "relaxed_in": "r²SCAN", "starting_structure": "a calculated one from the Open Quantum Materials Database"}, "values": {"filled_shells": {"Cd 4d": {"electrons_per_atom": 9.9, "centre_eV": -4.11, "lower_mark_eV": -5.0, "upper_mark_eV": -1.2}, "Zr 4d": {"electrons_per_atom": 1.5, "centre_eV": -2.77, "lower_mark_eV": -4.0, "upper_mark_eV": -1.5}, "F 2p": {"electrons_per_atom": 5.6, "centre_eV": -1.65, "lower_mark_eV": -3.5, "upper_mark_eV": -0.6}}, "shares_within_0.3_eV_of_the_valence_band_top_percent": {"F 2p": 81, "Cd 4d": 16, "Zr 4d": 1, "the rest": 2}, "shares_within_0.3_eV_of_the_conduction_band_bottom_percent": {"Zr 4d": 80, "F 2p": 12, "the rest": 9}, "shares_of_the_highest_filled_state_percent": {"F 2p": 78, "Cd 4d": 20, "the rest": 2}, "shares_of_the_lowest_empty_state_percent": {"Zr 4d": 89, "F 2p": 10, "the rest": 1}}, "ground_state": {"method": "r²SCAN", "program": "our DFT code", "energy_above_hull_meV_per_atom": 12, "magnetic_order": "none"}, "notes_on_the_results": {"notes": ["The remaining notes are on the crystal's structure and ground state.", "The crystal's relaxation moved far from the starting structure."]}, "run_times": {"this_property": ["Our DFT code, r²SCAN single point with density of states (15 atoms, 100 k-points, 968-point k-mesh for the density of states): 50 s on 16 vCPUs (Intel Xeon)."]}}